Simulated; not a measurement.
{"formula": "Sr2ZnGeN", "space_group": "P2_1/m", "property": "orbital make-up of the electronic states", "method": {"name": "r²SCAN, with Löwdin's projections of the states", "program": "our DFT code", "known_error": "In our tests on 61 crystals, our DFT code and VASP agreed within 0.05 eV on a centre and 1 point on a share nine times in ten, but another choice of orbitals often changes a share by 10 to 60% of itself, and typically moves a centre by 0.1 eV, or by 0.3 for an early metal's d and 0.7 for a metal's p."}, "notes": ["Our DFT code projects the states on free atoms' orbitals, made orthogonal by Löwdin's method, and our own script averages over energy, so counts and shares are approximate.", "A shell's centre is the mean energy of the middle 80% of its filled states, over all its element's atoms, and its marks are the means around their 10% and 90% points. Its count includes its share of the bonds, so a formally empty shell has one too.", "What a shell has below the lowest energy that is counted, as in the 2s bands of N, O and F, is left out, so its count can be short.", "In our tests against measurement (in arXiv:1505.05245 and arXiv:2007.11150), r²SCAN put the d states of Zn and Cd 1.6 to 3.2 eV too high.", "Energies are from the Fermi level, and states are counted down to −12 eV, or −17 for Zn 3d and Ge 4s. A shell may have gaps between its marks, so its centre is a mean and needn't be a level. Weight in a distant band can pull a mark far out, and the centre too.", "Densities of states are of both spins, and are converged to about 5%, except beside narrow peaks and in dips. Those at the Fermi level are averaged over about 0.1 eV, so beside a steep edge they take in its tail.", "The rest of the states lies in shells that aren't named, such as most elements' outer s, or in no orbital, as between the atoms. Most metals' empty p shells aren't projected on, so their neighbours' counts and shares take in part of that weight.", "The empty d shell of Sr is projected on for the shares, and not for the counts.", "The d shell of Sr is wide enough to take in part of the neighbours' states, so its weight at the Fermi level can be too high."], "caution": "The crystal's structure or ground state is in some doubt; see the notes after the results.", "values": {"filled_shells": {"Zn 3d": {"electrons_per_atom": 9.9, "centre_eV": -6.84, "lower_mark_eV": -7.1, "upper_mark_eV": -6.6}, "Ge 4s": {"electrons_per_atom": 1.7, "centre_eV": -7.67, "lower_mark_eV": -8.6, "upper_mark_eV": -4.0}, "Ge 4p": {"electrons_per_atom": 3.9, "centre_eV": -1.19, "lower_mark_eV": -3.6, "upper_mark_eV": -0.2}, "N 2p": {"electrons_per_atom": 4.8, "centre_eV": -1.58, "lower_mark_eV": -3.4, "upper_mark_eV": -0.6}}, "states_at_the_fermi_level_per_eV_per_atom": 0.39, "mean_states_per_eV_per_atom_in_ranges_from_the_fermi_level": {"−1.5 to 0 eV": 0.77, "−0.3 to 0 eV": 0.51, "0 to 0.3 eV": 0.25, "0 to 1.5 eV": 0.11}, "shares_at_the_fermi_level_percent": {"Ge 4p": 60, "Sr 4d": 21, "N 2p": 11, "Zn 3d": 2, "Ge 4s": 1, "the rest": 5}, "states_at_the_fermi_level_per_eV_per_atom_of_its_element": {"Sr 4d": 0.21, "Zn 3d": 0.033, "Ge 4s": 0.017, "Ge 4p": 1.15, "N 2p": 0.21}}, "structure": {"cell": {"a": 7.159, "b": 3.818, "c": 9, "beta": 108.99}, "sites": [["Sr", "2e", 0.1841, 0.25, 0.3726], ["Sr", "2e", 0.1972, 0.25, 0.9689], ["Zn", "2e", 0.5437, 0.25, 0.7543], ["Ge", "2e", 0.6918, 0.25, 0.3018], ["N", "2e", 0.8249, 0.25, 0.8303]], "relaxed_in": "r²SCAN", "starting_structure": "a calculated one from the Alexandria database"}, "ground_state": {"method": "r²SCAN", "program": "our DFT code", "energy_above_hull_meV_per_atom": 53, "magnetic_order": "ferromagnetic", "kind_of_order_is_decided_in_this_method": false}, "notes_on_the_results": {"notes": ["Within 1.5 eV of the Fermi level the density of states, per eV and atom and averaged over about 0.1 eV, is highest (1.18) at −1.25 eV. It stays above half of that from −1.93 to −1.12 eV, which reaches beyond those 1.5 eV. Within 1.5 eV of the Fermi level it is lowest (0.070) at +1.00 eV.", "The remaining notes are on the crystal's structure and ground state.", "The magnetic order is undecided, since a rougher run with opposed spins, which are slight within the atomic spheres, ended near or below parallel spins and wasn't followed up. DFT often gives a metal weak moments that the real one lacks, so this one's may not be real."]}, "run_times": {"this_property": ["Our DFT code, r²SCAN single point with density of states, 2 runs (10 atoms, 216 k-points, 1,360-point k-mesh for the density of states, spin-polarised): 72 to 81 s each on 16 vCPUs (AMD EPYC).", "Of these, the runs added for the analysis of the shells (methods run: r²SCAN) used 19 vCPU-minutes.", "Of these, the runs added for the analysis of the Fermi level (methods run: r²SCAN) used 22 vCPU-minutes.", "A calculation may also rest on runs that weren't added for it."]}}